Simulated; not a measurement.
{"formula": "CsLiCeO3", "space_group": "Cmcm", "property": "spin–orbit splittings at the band edges", "method": {"name": "r²SCAN with spin–orbit coupling", "program": "dft", "known_error": "In our tests on 11 semiconductors with no atom heavier than tellurium, r²SCAN's split-off energies were typically 5% under the measured ones (in Carrier and Wei, arXiv:cond-mat/0403409), while its gaps are usually too narrow, and its spin splittings have had only one test against measurement (Sakano et al., arXiv:1205.3005)."}, "notes": ["The bands, and so the gap, were made self-consistent with spin–orbit coupling, with no atom moved.", "The crystal has an inversion, which with time reversal keeps every level twofold, so no band's spins are split.", "Coordinates of k are in the reciprocal axes of the conventional cell.", "The remaining notes are on the crystal's structure and ground state.", "The gap in r²SCAN is typically 20 to 30% too narrow, by our tests."], "values": {"r²SCAN_gap_without_the_coupling_eV": 2.54, "r²SCAN_gap_with_the_coupling_eV": 2.42, "valence_top_at": "zone-boundary point k = (0.5, 0.5, 0)", "conduction_bottom_at": "zone-boundary point k = (0, 1, 0)", "valence_spin_splitting_meV": 0, "valence_spin_splitting_coefficient_α_eV_Å": 0, "conduction_spin_splitting_meV": 0, "conduction_spin_splitting_coefficient_α_eV_Å": 0}, "structure": {"cell": {"a": 3.591, "b": 13.016, "c": 9.01}, "sites": [["Cs", "4c", 0, 0.2653, 0.25], ["Li", "4c", 0, 0.5425, 0.25], ["Ce", "4a", 0, 0, 0], ["O", "4c", 0, 0.9705, 0.25], ["O", "8f", 0, 0.4001, 0.5534]], "relaxed_in": "r²SCAN", "starting_structure": "a calculated one from the Alexandria database"}, "ground_state": {"method": "r²SCAN", "program": "dft", "energy_above_hull_meV_per_atom": 0, "magnetic_order": "none"}, "notes_on_the_results": {"notes": ["Without the coupling, neither edge is a threefold level that lies clear of the other bands, so no split-off energy is given."]}, "run_times": {"this_property": ["r²SCAN+SOC single point with band energies (12 atoms, 40 k-points, with a search for the band edges over many further k-points): 11 s on 16 vCPUs (AMD EPYC)."]}}